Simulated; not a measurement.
{"formula": "FeTiWO6", "space_group": "P4_2nm", "property": "Bader charges", "method": {"name": "r²SCAN+U (U = 2.5 eV on Fe, 1.4 eV on Ti and 3 eV on W), with Bader's analysis of the density", "program": "our DFT code", "known_error": "In our tests on over 100 crystals, our DFT code's and VASP's mean charges of an element differed by 0.01 e in the median, and by about 0.3 e at most, in perchlorates, where our DFT code's match a calculation with all the electrons."}, "notes": ["A Bader charge is not an oxidation state: in a salt it's usually smaller, and in an alloy it also counts how the atoms share the space.", "Our own script averages the atoms' charges, and gives any maximum of the density on a bond between two like atoms of a non-metal or metalloid to those atoms.", "The values leave out spin–orbit coupling.", "The remaining notes are on the crystal's structure and ground state.", "In our tests on oxides, the gap in r²SCAN with a U missed measured ones by 0.5 eV on average, and was about as often too wide as too narrow.", "r²SCAN+U can choose the wrong magnetic order, or give one to a crystal that really has none."], "values": {"mean_charges_e": {"Fe": 1.56, "Ti": 2.42, "W": 3.24, "O": -1.2}, "mean_basin_volumes_Å3": {"Fe": 9.2, "Ti": 6.8, "W": 8.5, "O": 12.4}}, "structure": {"cell": {"a": 4.691, "c": 8.964}, "sites": [["Fe", "2a", 0, 0, 0], ["Ti", "2a", 0, 0, 0.3294], ["W", "2a", 0, 0, 0.6687], ["O", "4c", 0.1867, 0.1867, 0.5022], ["O", "4c", 0.2066, 0.2066, 0.8152], ["O", "4c", 0.2109, 0.2109, 0.1779]], "relaxed_in": "r²SCAN+U (U = 2.5 eV on Fe, 1.4 eV on Ti and 3 eV on W)", "starting_structure": "a calculated one from the Alexandria database"}, "ground_state": {"method": "r²SCAN+U", "program": "our DFT code", "energy_above_hull_meV_per_atom": 33, "magnetic_order": "antiferromagnetic"}, "run_times": {"this_property": ["Our DFT code, r²SCAN+U single point with Bader charges (36 atoms, 96 k-points, spin-polarised): 68 s on 16 vCPUs (AMD EPYC)."]}}